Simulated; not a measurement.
{"formula": "TlAgPuTe3", "space_group": "Cmcm", "property": "effective masses", "method": {"name": "r²SCAN+rVV10 without spin–orbit coupling or phonons, as the bare bands' conductivity masses, averaged over each edge's carriers at 300 K", "program": "The DFT code and BoltzTraP2 26.3.1", "known_error": "We have no test on magnets or on bands as narrow as its electrons', whose masses depend strongly on the functional, and whose real carriers often hop as small polarons."}, "notes": ["A carrier's mass is the harmonic mean over directions.", "The distance to the next band is the least at one k-point, among the states within 0.1 eV of the edge.", "The masses are averaged over magnetic domains.", "The moments are held in their order, which a real crystal may have lost at 300 K. Another order, even of nearly the same energy, can halve or double a heavy mass.", "In reality an actinide's 5f bands are much changed by spin–orbit coupling and by correlation, which are left out, so the figures for any edge that is made of them are only a rough guide.", "The remaining notes are on the crystal's structure and ground state.", "A partly filled 5f shell has several states in r²SCAN, and a calculation can end in one that is up to 0.1 eV per atom above the lowest, with another gap and another ranking of the magnetic orders.", "r²SCAN+rVV10 can choose the wrong magnetic order, or give one to a crystal that really has none."], "caution": "Some of these results are doubtful; see the notes after them.", "structure": {"cell": {"a": 4.422, "b": 14.91, "c": 11.4}, "sites": [["Tl", "4c", 0, 0.2415, 0.25], ["Ag", "4c", 0, 0.5372, 0.25], ["Pu", "4a", 0, 0, 0], ["Te", "4c", 0, 0.9215, 0.25], ["Te", "8f", 0, 0.3612, 0.5473]], "relaxed_in": "r²SCAN+rVV10", "starting_structure": "a calculated one from the Alexandria database"}, "values": {"electron_mass_mₑ": 3.4, "electron_masses_by_direction_mₑ": {"along c": 2.1, "along a": 3.4, "along b": 9.0}, "electron_density_of_states_mass_mₑ": 4.0, "effective_density_of_conduction_states_at_300_K_per_cm3": 2e+20, "distance_to_the_next_conduction_band_of_its_spin_eV": 0.01, "hole_mass_mₑ": 2.1, "hole_masses_by_direction_mₑ": {"along a": 1.2, "along b": 2.0, "along c": 9.4}, "hole_density_of_states_mass_mₑ": 5.3, "effective_density_of_valence_states_at_300_K_per_cm3": 3e+20, "distance_to_the_next_valence_band_of_its_spin_eV": 0.0}, "ground_state": {"method": "r²SCAN+rVV10", "program": "dft", "energy_above_hull_meV_per_atom": 22, "magnetic_order": "antiferromagnetic"}, "notes_on_the_results": {"notes": ["HSE06 leaves no gap, so the real crystal may be a semimetal without these band edges.", "The magnetic cell is twice as large as the crystal's primitive cell. That folds the bands, so the next band can be the same one, brought from another wavevector.", "The remaining notes are on the crystal's structure and ground state.", "The ground state's moments on plutonium are the spins alone, without the orbital moments that spin–orbit coupling brings. The real moments on plutonium, and their order, may be quite different, or they may vanish.", "In its magnetic order, a distortion strains the crystal by up to 0.3% and shifts atoms by up to 0.07 Å, which is averaged out in the structure that is given.", "The ground state's band edges weren't searched for again with spin–orbit coupling, so its gap with that may be too wide.", "In r²SCAN+rVV10, a gap as narrow as this crystal's is often half the real one, or less."]}, "run_times": {"this_property": ["r²SCAN+rVV10 single point with band energies, 9 runs (24 atoms, 144 k-points, spin-polarised): from 5.5 min (bands at 28 k-points) to 15 min (bands at 188 k-points) on 16 vCPUs, summing to 75 min.", "BoltzTraP2, band interpolation and Boltzmann transport (24 atoms, 28 bands, 695 irreducible k-points): 14 s on 4 vCPUs (AMD EPYC).", "Together these used 20 vCPU-hours."]}}